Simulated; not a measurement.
{"formula": "Sr3Pd2Au2Ge4", "space_group": "Immm", "property": "electric field gradients and quadrupole couplings", "method": {"name": "r²SCAN", "program": "our DFT code", "known_error": "These runs use's own PAW data, which differ from the ground state's."}, "notes": ["The gradients are for atoms at rest. Vzz is the tensor's principal value of largest size. A coupling is the size of eQVzz/h, for the isotope's tabulated quadrupole moment Q (Stone, IAEA, INDC(NDS)-0833, 2021). A site's number counts its element's sites in the structure's order.", "Spin–orbit coupling is left out, which can move the gradients at and beside Au. In our tests it moved some heavy elements' by next to nothing, and Bi's in Bi₂Se₃ by over half."], "caution": "Some of these results are doubtful; see the notes after them.", "structure": {"cell": {"a": 4.474, "b": 4.487, "c": 24.914}, "sites": [["Sr", "2a", 0, 0, 0], ["Sr", "4j", 0.5, 0, 0.1487], ["Pd", "4i", 0, 0, 0.2488], ["Au", "4j", 0.5, 0, 0.4005], ["Ge", "4i", 0, 0, 0.4504], ["Ge", "4j", 0.5, 0, 0.2967]], "relaxed_in": "r²SCAN", "starting_structure": "a calculated one from the Open Quantum Materials Database"}, "values": {"sites": {"Sr1": {"Vzz_1e21_V_per_m2": 1.22, "asymmetry": 0.85, "isotope": "87Sr", "quadrupole_coupling_size_MHz": 9.01, "highest_NQR_line_MHz": 1.41}, "Sr2": {"Vzz_1e21_V_per_m2": -0.94, "asymmetry": 0.94, "isotope": "87Sr", "quadrupole_coupling_size_MHz": 6.96, "highest_NQR_line_MHz": 1.07}, "Pd": {"Vzz_1e21_V_per_m2": 5.54, "asymmetry": 0.01, "isotope": "105Pd", "quadrupole_coupling_size_MHz": 88.4, "highest_NQR_line_MHz": 26.5}, "Au": {"Vzz_1e21_V_per_m2": 35.9, "asymmetry": 0.29, "Vzz_axis": "along b", "isotope": "197Au", "quadrupole_coupling_size_MHz": 474, "highest_NQR_line_MHz": 240}, "Ge1": {"Vzz_1e21_V_per_m2": 3.6, "asymmetry": 0.55, "isotope": "73Ge", "quadrupole_coupling_size_MHz": 17.0, "highest_NQR_line_MHz": 2.77}, "Ge2": {"Vzz_1e21_V_per_m2": null}}}, "ground_state": {"method": "r²SCAN", "program": "our DFT code", "energy_above_hull_meV_per_atom": 0, "magnetic_order": "none"}, "notes_on_the_results": {"notes": ["In 10²¹ V/m², Vzz comes out as −1.68 (asymmetry 0.13) at Ge2. That isn't given as a value, since it changes much with the k-points.", "By Löwdin's projections in our DFT code, Au's d orbitals hold 9.60 electrons, and dxy + dx²−y² − (dxz + dyz)/2 − dz² is −0.06, with z along the axis of Vzz. These counts move charge from anions to cations, so they compare only between sites with like neighbours, and to about 0.03 electron. A positive imbalance makes Vzz more positive, but uneven p orbitals, which aren't counted, often outweigh it.", "The gradient at Pd is what is left of large parts that cancel. In our repeats of gradients over 0.3 × 10²¹ V/m² that passed our other checks, our DFT code's and VASP's sizes differed by over a quarter at 3 of 36 sites of Pd.", "The gradient at Au is less sure than the known error says. Those of linear gold(I) were 11 to 38% too small, and those of square-planar gold(III) up to 1.9 mm/s off, most of all where the measured one is near zero.", "At Sr1, Sr2, Pd and Ge1, a coarser mesh of k-points may change the gradient by up to a quarter, or by 0.04 × 10²¹ V/m² where it is small.", "Where the asymmetry is near 1, Vzz's sign and axis say little."]}, "run_times": {"this_property": ["Our DFT code, r²SCAN single point with electric field gradients (11 atoms, 800 k-points): 93 s on 4 vCPUs (Intel Xeon).", "Our DFT code, r²SCAN single point with electric field gradients on a coarser k-mesh as a check (11 atoms, 432 k-points): 45 s on 4 vCPUs (Intel Xeon).", "Our DFT code, r²SCAN single point (11 atoms, 432 k-points): 20 s on 16 vCPUs (AMD EPYC).", "Together these used 15 vCPU-minutes."]}}